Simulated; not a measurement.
{"formula": "LaAl3Ge3", "space_group": "R-3", "property": "optical response and colour of a metal", "method": {"name": "r²SCAN", "program": "dft", "known_error": "In our tests on 21 metals, its reflectance near 633 nm missed the measured one by 4 percentage points in the median, but by 19 to 28 in copper, TiN and AuAl₂, and in an earlier test by 38 in VN."}, "notes": ["The spectrum is that of independent particles, without local fields or spin–orbit coupling. The free electrons' damping isn't calculated, but taken as 0.1 eV. The transitions between bands are smeared by 0.1 eV, and their lifetimes, which would smooth peaks and dips, are left out.", "A reflectance is a flat surface's at normal incidence, and the colour is that of its mirror reflection in daylight. They and ε are means over polarisations. The film is free-standing and has that mean ε, and the sunlight is AM1.5G. The sphere is far smaller than the wavelength, and a value for a range is a mean over photon energy. The dip is the lowest clear local minimum from 390 to 750 nm, and its place is only rough.", "r²SCAN misplaces the f levels of La, so the transitions from or to them are unreliable."], "caution": "Some of these results are doubtful; see the notes after them.", "structure": {"cell": {"a": 7.246, "c": 21.744}, "sites": [["La", "6c", 0, 0, 0.1661], ["Al", "18f", 0.0015, 0.3347, 0.6245], ["Ge", "18f", -0.0007, 0.6706, 0.5876]], "relaxed_in": "r²SCAN", "starting_structure": "a calculated one from the Alexandria database"}, "values": {"unscreened_plasma_energy_of_free_electrons_eV": null, "polarisation_of_plasmon_and_onset": "none, as they are those of the mean ε", "lowest_plasmon_eV": null, "interband_onset_eV": 0.8, "reflectance_percent": {"450 nm": 52, "550 nm": 45, "633 nm": 45, "650 nm": 45}, "permittivity_at_633_nm": {"ε1": 16, "ε2": 15}, "dip_in_reflectance": {"wavelength_nm": 630, "reflectance_percent": 45}, "interband_ε2": {"0.5 eV": 0.22, "0.75 eV": 0.51, "1 eV": 5.9, "1.25 eV": 16, "1.5 eV": 17, "2 eV": 15, "3 eV": 22, "5 eV": 10}, "colour_CIELAB": {"L*": 74, "a*": 2, "b*": -6, "C*": 6}, "sunlight_absorbed_by_an_opaque_piece_percent": 53, "daylight_through_a_10_nm_film_percent": 24, "width_of_hyperbolic_range_eV": 0.0, "absorption_of_a_small_sphere_in_water_um2_per_um3": {"400 to 700 nm": 7.8, "700 to 1350 nm": 2.3}, "mean_interband_ε2_from_800_to_2500_nm": 8.3}, "ground_state": {"method": "r²SCAN", "program": "dft", "energy_above_hull_meV_per_atom": 9, "magnetic_order": "none"}, "notes_on_the_results": {"notes": ["In this method it is a semimetal, whose few free carriers depend on how the Fermi level is smeared. Their plasma energy comes out about 0.7 eV (0.7 across c and 0.5 along c), which is too rough to count as a value, and the plasmon gets none either.", "Up to 8 eV, the mean ε₂ of the transitions between bands has local peaks of 18 at 1.4 eV and 24 at 2.8 eV. It first reaches 1 at 0.80 eV.", "At 633 nm, depending on the polarisation, it reflects 46% across c and 43% along c, a contrast of 3 points.", "The absorption of a small sphere of it in water has no strong, clear peak between 0.5 and 5 eV, but rises to 52 μm² per μm³ by 5 eV. The sphere's plasmon needs ε₁ near −3.5 and a small ε₂.", "From 3.72 eV to 4.10 eV, ε₁ is negative for one polarisation and positive for another. But to count as hyperbolic it has to be larger in size than ε₂ in both, and no such range is 0.05 eV wide. Within that stretch it comes nearest at 3.89 eV, where ε is −2.2 + 19i across c and 2.2 + 20i along c.", "The remaining notes are on the crystal's structure and ground state.", "The ground state's bands, in r²SCAN, touch or overlap only slightly, and that functional can close a real gap."]}, "run_times": {"this_property": ["r²SCAN single point with independent-particle optics (14 atoms, 200 k-points, 178 bands, k·p interpolation between the k-points): 54 s on 16 vCPUs (AMD EPYC)."]}}